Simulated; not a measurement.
{"formula": "AgInZrS4", "space_group": "Imma", "property": "band gap", "method": {"name": "HSE06, without phonons or spin–orbit coupling, but for the values that name the coupling", "program": "dft", "known_error": "In our tests on nine compounds of Cu with an early transition metal, HSE06 was usually too wide, by 0.3 eV on average, and in two such oxides of Ag it was within 0.25."}, "values": {"band_gap_eV": 1.46, "gap_type": "direct", "valence_top_at": "Γ", "conduction_bottom_at": "Γ", "least_direct_gap_eV": 1.46, "band_gap_with_spin_orbit_eV": 1.45}, "structure": {"cell": {"a": 7.541, "b": 7.606, "c": 11.089}, "sites": [["Ag", "4e", 0, 0.25, 0.621], ["In", "4a", 0, 0, 0], ["Zr", "4c", 0.25, 0.25, 0.25], ["S", "8h", 0, 0.0195, 0.2469], ["S", "8i", 0.2334, 0.25, 0.0151]], "relaxed_in": "r²SCAN", "starting_structure": "a calculated one from the Alexandria database"}, "ground_state": {"method": "r²SCAN", "program": "dft", "energy_above_hull_meV_per_atom": 17, "band_gap_eV": 0.91, "magnetic_order": "none"}, "notes_on_the_results": {"notes": ["The gap with spin–orbit coupling is HSE06's, less the 0.01 eV that the coupling takes from the gap in r²SCAN on this structure."]}, "run_times": {"this_property": ["HSE06 single point with band energies (14 atoms, 48 k-points, bands at 3 k-points): 33 s on 16 vCPUs (AMD EPYC).", "r²SCAN+SOC single point with band energies (14 atoms, 48 k-points, with a search for the band edges over many further k-points): 20 s on 16 vCPUs (AMD EPYC).", "Together these used 14 vCPU-minutes.", "Of these, the runs added for a study of the band edges with spin–orbit coupling (methods run: r²SCAN+SOC) used 5.3 vCPU-minutes.", "A calculation may also rest on runs that weren't added for it."]}}